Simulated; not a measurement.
{"formula": "HfFe5P3", "space_group": "P2_1/m", "property": "plasma frequency and Fermi velocity", "method": {"name": "r²SCAN", "program": "The DFT code and BoltzTraP2 26.3.1", "known_error": "In our tests on 28 metals, its plasma frequencies missed the measured ones by 13% in the median and were mostly too high, most of all in the magnets Fe and FeSn, at 1.7 and 2.6 times the measured."}, "notes": ["BoltzTraP2 interpolated the bands from 1948 irreducible k-points. The sums over the Fermi surface are at 300 K, without spin–orbit coupling. The plasma frequency is Drude's, unscreened. All electrons are taken to have one mean free path λ, which isn't calculated. Correlations that make electrons heavier are left out.", "These are the figures of the magnetic order that is given, and can change much with that order.", "The remaining notes are on the crystal's structure and ground state.", "r²SCAN puts the magnetic metals Cr, Fe and Co too low in energy beside many of their compounds, so one that has been made can seem unstable, most of all where that element is among its competing phases.", "r²SCAN can give a metal moments that are too large, or that the real one lacks, and can choose the wrong order."], "structure": {"cell": {"a": 6.482, "b": 3.669, "c": 9.161, "beta": 100.11}, "sites": [["Hf", "2e", 0.1958, 0.25, 0.2905], ["Fe", "2e", 0.0792, 0.25, 0.5929], ["Fe", "2e", 0.3748, 0.25, 0.0119], ["Fe", "2e", 0.4665, 0.25, 0.5924], ["Fe", "2e", 0.687, 0.25, 0.2309], ["Fe", "2e", 0.8761, 0.25, 0.9953], ["P", "2e", 0.0968, 0.25, 0.8272], ["P", "2e", 0.5657, 0.25, 0.8254], ["P", "2e", 0.7456, 0.25, 0.4818]], "relaxed_in": "r²SCAN", "starting_structure": "a guess, made by putting other elements into another crystal's structure, and relaxing or resizing it with learned potentials"}, "values": {"plasma_frequency_eV": 1.93, "rms_fermi_velocity_1e5_m_per_s": 2.07, "resistivity_times_mean_free_path_1e-16_ohm_m2": 30.5, "lowest_plasma_frequency_eV": 1.72, "highest_plasma_frequency_eV": 2.24, "resistivity_times_mean_free_path_along_best_axis_1e-16_ohm_m2": 24.7, "resistivity_times_mean_free_path_along_worst_axis_1e-16_ohm_m2": 36.4, "spin_polarisation_of_current_percent": -8}, "ground_state": {"method": "r²SCAN", "program": "dft", "energy_above_hull_meV_per_atom": 5, "magnetic_order": "ferrimagnetic", "kind_of_order_is_decided_in_this_method": false}, "notes_on_the_results": {"notes": ["The plasma frequency is 2.24 eV along b, 1.80 at 25° from [101] and 1.72 at 5° from [10−1], with a root mean square of 1.93.", "The resistivity times λ is 24.7 × 10⁻¹⁶ Ω m² along b, 32.8 normal to the bc plane and 36.4 along c, with a harmonic mean of 30.5.", "The mean plasma frequency is 1.31 eV for the majority spin and 1.42 eV for the minority spin, which add in squares. In these sums the two spins have 0.15 and 0.25 states per eV and atom, with root-mean-square velocities of 2.26 and 1.93 × 10⁵ m/s. With one relaxation time, the current's spin polarisation is 8%, in favour of the minority spin.", "The remaining notes are on the crystal's structure and ground state.", "The crystal lies 5 meV per atom above another structure of this formula, one built by analogy with a form of ZrCr₅P₃, in space group P2_1/m, which starts out like this one and relaxes to a lower minimum."]}, "run_times": {"this_property": ["r²SCAN single point with band energies, 13 runs (18 atoms, 392 k-points, spin-polarised): from 44 s (bands at 99 k-points) to 3.5 min (bands at 324 k-points) on 16 vCPUs, summing to 22 min.", "BoltzTraP2, band interpolation and Boltzmann transport, 4 runs (18 atoms): from 5 s (15 bands, 99 irreducible k-points) to 22 s (16 bands, 1,948 irreducible k-points) on 4 vCPUs (AMD EPYC), summing to 38 s.", "Together these used 6.0 vCPU-hours."]}}